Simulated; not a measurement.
{"formula": "Rb2Mn(SO4)2·6H2O", "space_group": "P2_1/c", "property": "Bader charges", "method": {"name": "r²SCAN+U (U = 1.7 eV on Mn), with Bader's analysis of the density", "program": "our DFT code", "known_error": "In our tests on over 100 crystals, our DFT code's and VASP's mean charges of an element differed by 0.01 e in the median, and by about 0.3 e at most, in perchlorates, where our DFT code's match a calculation with all the electrons."}, "notes": ["Sites are numbered by element in the order of the structure's list, and are given only where an element's atoms differ by 0.05 e or more.", "A Bader charge is not an oxidation state: in a salt it's usually smaller, and in an alloy it also counts how the atoms share the space.", "Our own script averages the atoms' charges, and gives any maximum of the density on a bond between two like atoms of a non-metal or metalloid to those atoms.", "The remaining notes are on the crystal's structure and ground state.", "In our tests on oxides of divalent Mn or Ni, the gap in r²SCAN with a U was mostly too narrow, by up to 1.8 eV.", "r²SCAN+U can choose the wrong magnetic order, or give one to a crystal that really has none."], "caution": "The crystal's structure or ground state is in some doubt; see the notes after the results.", "structure": {"cell": {"a": 6.265, "b": 12.537, "c": 9.226, "beta": 105.67}, "sites": [["Rb", "4e", 0.3472, 0.1507, 0.6337], ["Mn", "2a", 0, 0, 0], ["H", "4e", 0.0168, 0.6913, 0.6542], ["H", "4e", 0.0781, 0.6024, 0.7788], ["H", "4e", 0.0921, 0.1285, 0.2515], ["H", "4e", 0.3227, 0.0961, 0.2233], ["H", "4e", 0.3316, 0.6478, 0.5242], ["H", "4e", 0.349, 0.5649, 0.4015], ["S", "4e", 0.272, 0.6363, 0.0948], ["O", "4e", 0.0172, 0.1177, 0.823], ["O", "4e", 0.0594, 0.6745, 0.1192], ["O", "4e", 0.1683, 0.1157, 0.1735], ["O", "4e", 0.2298, 0.572, 0.9559], ["O", "4e", 0.3086, 0.572, 0.4966], ["O", "4e", 0.3918, 0.5689, 0.224], ["O", "4e", 0.4148, 0.7291, 0.0852]], "relaxed_in": "r²SCAN+U (U = 1.7 eV on Mn)", "starting_structure": "a measured one from the Crystallography Open Database"}, "values": {"mean_charges_e": {"Rb": 0.91, "Mn": 1.61, "H": 0.64, "S": 4.06, "O": -1.37}, "charges_of_unlike_sites_e": {"O1": -1.29, "O2": -1.44, "O3": -1.28, "O4": -1.44, "O5": -1.29, "O6": -1.43, "O7": -1.44}, "mean_basin_volumes_Å3": {"Rb": 27.3, "Mn": 10.3, "H": 1.7, "S": 3.6, "O": 18.0}}, "ground_state": {"method": "r²SCAN+U", "program": "our DFT code", "energy_above_hull_meV_per_atom": 0, "magnetic_order": "ferromagnetic", "kind_of_order_is_decided_in_this_method": false}, "notes_on_the_results": {"notes": ["The remaining notes are on the crystal's structure and ground state.", "The magnetic order is undecided, since the lowest states are too close to rank with confidence.", "The gap depends on the order: in r²SCAN+U and on the same k-points, another state, with opposed spins and no net moment, has a gap that is 0.07 eV wider."]}, "run_times": {"this_property": ["Our DFT code, r²SCAN+U single point with Bader charges (62 atoms, 63 k-points, spin-polarised): 2.8 min on 16 vCPUs (AMD EPYC)."]}}